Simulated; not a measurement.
{"formula": "CrCuAl2", "space_group": "P4/mmm", "property": "relaxed structure and formation energy", "method": {"name": "r²SCAN", "program": "dft", "known_error": "On magnetic metals in our tests, it missed measured formation enthalpies by 0.08 eV per atom and volumes by 2% on average. Its competing phases and elements may have used any of our builds. Put on one zero, their energies agreed within 0.13 meV per atom in nine of ten, but about one magnetic run in fifty ended in another state."}, "notes": ["A learned potential took the relaxation's first steps, and DFT finished it. No distortion of lower symmetry was looked for, except any that an order of spins or orbitals brings, so the crystal may be unstable against one.", "The hull is built from a list of measured and predicted phases of these elements, in the same method. Most of those were relaxed by a learned potential and then loosely by DFT, which in a few left the potential's cell as it was.", "In our tests the cohesive energies of 22 transition metals missed by 0.4 eV per atom on average, and a compound carries its elements' errors in proportion.", "The states at the Fermi level are averaged over about 0.1 eV.", "The formation energy is relative to antiferromagnetic bcc Cr, fcc Cu and fcc Al.", "Our list of phases has no other structure of this formula, so none was compared.", "r²SCAN puts the magnetic metals Cr, Fe and Co too low in energy beside many of their compounds, so one that has been made can seem unstable, most of all where that element is among its competing phases. In our tests, the formation energies of CoSb, Co₂P, Zr₂Co, HfCo₂, FeGe, FeSi and Cr₃Si lay about 0.1 to 0.2 eV per atom above measured ones, but those of Pt's alloys with Cr or Fe (CrPt₃, FePt, FePt₃ and Fe₃Pt) lay about as far below.", "r²SCAN can give a metal moments that are too large, or that the real one lacks, and can choose the wrong order."], "structure": {"cell": {"a": 4.059, "c": 3.295}, "sites": [["Cr", "1a", 0, 0, 0], ["Cu", "1c", 0.5, 0.5, 0], ["Al", "2e", 0, 0.5, 0.5]], "relaxed_in": "r²SCAN", "before_relaxation": {"source": "a calculated one from the Alexandria database", "space_group": "P4/mmm", "cell": {"a": 3.972, "c": 3.359}, "sites": [["Cr", "1a", 0, 0, 0], ["Cu", "1c", 0.5, 0.5, 0], ["Al", "2e", 0, 0.5, 0.5]]}}, "values": {"formation_energy_eV_per_atom": -0.179, "energy_above_hull_meV_per_atom": 55, "cohesive_energy_eV_per_atom": 3.82, "band_gap_eV": 0.0, "states_at_fermi_level_per_eV_per_atom": 0.46, "unenhanced_sommerfeld_coefficient_mJ_per_K2_per_mol_of_atoms": 1.08, "density_g_per_cm3": 5.19, "volume_Å3_per_atom": 13.57, "magnetic_order": "antiferromagnetic", "kind_of_order_is_decided_in_this_method": true, "net_moment_μB_per_formula_unit": 0.0, "dimensions_of_bonding": 3, "is_polar": false, "nearest_neighbours_Å": {"Cr–Al": 2.61, "Cu–Al": 2.61}, "neighbours": {"Cr": "8 Al at 2.61 Å and 4 Cu at 2.87 Å", "Cu": "8 Al at 2.61 Å and 4 Cr at 2.87 Å", "Al": "4 Cr at 2.61 Å, 4 Cu at 2.61 Å and 4 Al at 2.87 Å"}, "shortest_distances_of_other_pairs_Å": {"Cr–Cr": 3.29, "Cu–Cu": 3.29}, "lowest_mixture_of_other_formulas": [{"formula": "CrAl", "space_group": "Pm-3m", "share_of_atoms": 0.5, "formation_energy_eV_per_atom": -0.232, "structure_is_by_analogy": true}, {"formula": "CuAl", "space_group": "C2/m", "share_of_atoms": 0.5, "formation_energy_eV_per_atom": -0.238, "structure_is_from": "the Materials Project"}], "energy_above_that_mixture_meV_per_atom": 55}, "run_times": {"relaxation_and_ground_state": ["The learned potential PET-OMat, first guess at the structure, which DFT may not use (4 atoms): 13 s on 4 vCPUs (Intel Xeon).", "r²SCAN single point, 14 runs: from 5 s (4 atoms, 768 k-points, light settings) to 20 s (16 atoms, 196 k-points, spin-polarised, light settings) on 4 vCPUs, summing to 2.5 min.", "r²SCAN single point (16 atoms, 256 k-points, spin-polarised, light settings): 11 s on 16 vCPUs (AMD EPYC).", "r²SCAN relaxation (4 atoms, 686 k-points, spin-polarised, 8 steps): 17 s on 4 vCPUs (AMD EPYC).", "r²SCAN relaxation, 5 runs (spin-polarised): from 8 s (8 atoms, 384 k-points, 6 steps) to 16 s (8 atoms, 360 k-points, 11 steps) on 16 vCPUs (AMD EPYC), summing to 54 s.", "r²SCAN single point with band energies (8 atoms, 810 k-points, bands at 193 k-points, spin-polarised): 8 s on 16 vCPUs (AMD EPYC).", "Together these used 32 vCPU-minutes."]}}